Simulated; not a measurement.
{"formula": "MgSeO3", "space_group": "Pnma", "property": "point defect", "of": {"defect": "S on O's site", "site": ["O", "8d", 0.1825, 0.0787, 0.3619]}, "method": {"name": "DD-RSH-CAM supercell at one k-point, with the atoms held where r²SCAN left them after a search in PBEsol, and corrected for its size", "program": "VASP 6.6.1, with our DFT code for the band gap and the permittivities, and pydefect 0.10.1 for the correction"}, "notes": ["No charge more positive than +4 was calculated, though it may reach one, so a level may be missing. An electron that might trap itself beside it wasn't sought. Only the nearest neighbours are listed, so longer bonds may be left out.", "The remaining notes are on the crystal's structure and ground state.", "A real form can lie above another if it is made at high pressure or temperature. DFT can also misrank two forms, as r²SCAN puts rutile above anatase, and hcp Co above bcc.", "The gap in r²SCAN is typically 20 to 30% too narrow, by our tests."], "caution": "Some of these results are doubtful; see the notes after them.", "structure": {"cell": {"a": 5.933, "b": 7.663, "c": 5.004}, "sites": [["Mg", "4a", 0, 0, 0], ["Se", "4c", 0.0224, 0.25, 0.4819], ["O", "4c", 0.0691, 0.25, 0.8208], ["O", "8d", 0.1825, 0.0787, 0.3619]], "relaxed_in": "r²SCAN", "starting_structure": "a calculated one from the Materials Project"}, "values": {"host_band_gap_eV": 7.1, "stable_charges": null, "transition_levels": [{"charges": "+4/+2", "above_valence_band_eV": 1.28, "below_conduction_band_eV": 5.82}, {"charges": "+2/0", "above_valence_band_eV": 1.9, "below_conduction_band_eV": 5.2}, {"charges": "0/-2", "above_valence_band_eV": null, "below_conduction_band_eV": null}, {"charges": "-2/-4", "above_valence_band_eV": null, "below_conduction_band_eV": null}]}, "ground_state": {"method": "r²SCAN", "program": "our DFT code", "energy_above_hull_meV_per_atom": 37, "magnetic_order": "none"}, "notes_on_the_results": {"notes": ["Charges from +4 to −4 were calculated, in a supercell of 80 atoms whose images lie 10.0 Å apart. There, at one mean-value k-point, away from Γ, VASP relaxed 34 defect structures with PBEsol, and then, with r²SCAN, the best at each charge that the defect held. A relaxation stops, often at its first step in the second functional, once it is predicted to gain under 4 meV more in the first or 8 meV in the second, and that gain is counted. One that runs out of steps may have up to 50 meV left. The size correction (after Kumagai and Oba) uses a static permittivity of 7.2 to 10.6 by axis. Of two sites it is on the one that is lowest at a charge of 0, by 0.10 eV in PBEsol. Its other charges were started only there, and on another site its levels may differ.", "VASP then ran DD-RSH-CAM on nine of the defect's structures and on the perfect cell, with the atoms held. Those are the states that were stable in r²SCAN or might become so, and the hybrid hasn't tested any other charge. The valence-band top is the perfect cell's highest level, moved by r²SCAN's step from its k-point to the true top, and the gap of 7.1 eV is DD-RSH-CAM's by our DFT code. DD-RSH-CAM's share of exact exchange falls from 100% at short range to 28% at long range, which is the inverse of the crystal's electronic permittivity, and is half way between at 0.3 Å.", "The study in r²SCAN has these doubts. At a charge of −2, but for the move of the conduction-band bottom to HSE06's, electrons are bound hardly more deeply than in the perfect crystal, if at all, and may lie on the host. So that charge isn't counted. At a charge of −4, but for the move of the conduction-band bottom to HSE06's, electrons are bound hardly more deeply than in the perfect crystal, if at all, and may lie on the host. So that charge isn't counted. Whether a charge more negative than 0 is stable isn't known, since that turns on an energy that this method can't give. The hybrid ran only on its structures, so a level beside a charge of −2 and −4 isn't settled here either.", "As the Fermi level rises through the gap, the defect's charge seems to go from +4 to +2, then 0, then −2, then −4. (+4/+2) lies 1.28 eV above the valence-band top and 5.82 eV below the conduction-band bottom. It takes more than one electron at once (negative U), and there the charge +3 lies 0.51 eV higher. (+2/0) lies 1.90 eV above the valence-band top and 5.20 eV below the conduction-band bottom. It takes more than one electron at once (negative U), and there the charge +1 lies 0.25 eV higher. (0/−2) isn't settled, and came out 5.21 eV above the valence-band top and 1.89 eV below the conduction-band bottom. It takes more than one electron at once (negative U), and there the charge −1 lies 0.28 eV higher. (−2/−4) isn't settled, and came out 6.10 eV above the valence-band top and 1.00 eV below the conduction-band bottom. It takes more than one electron at once (negative U), and there the charge −3 lies 0.63 eV higher.", "Counting from the valence-band top, the study from r²SCAN's energies, in HSE06's gap of 5.6 eV, has (+4/+2) at 0.24 eV; (+2/0) at 1.08 eV; (0/−2) at 4.16 eV; (−2/−4) at 4.89 eV. That puts (+4/+2) 5.37 eV, (+2/0) 4.53 eV, (0/−2) 1.46 eV and (−2/−4) 0.72 eV below HSE06's conduction-band bottom. Not all of that study's levels are settled.", "At a charge of 0, it has 1 Se at 2.12 Å and 2 Mg at 2.38 Å, where O had 1 Se at 1.73 Å and 2 Mg at 2.09 to 2.19 Å. At a charge of −2, it has 1 Se at 2.16 Å and 2 Mg at 2.42 Å, where O had 1 Se at 1.73 Å and 2 Mg at 2.09 to 2.19 Å, and one O atom has moved 1.1 Å off its site. At a charge of +2, it has 1 O at 1.68 Å, where O had 1 Se at 1.73 Å and 2 Mg at 2.09 to 2.19 Å (of which 2 Mg are now 2.42 to 2.60 Å away and 1 Se is now 2.26 Å away), and lies 0.5 Å off the site, and one O atom has moved 0.7 Å towards the defect's site. At a charge of −4, it has 2 Se at 2.30 to 2.76 Å and 2 Mg at 2.38 Å, where O had 2 Se at 1.73 to 2.90 Å and 2 Mg at 2.09 to 2.19 Å, and one O atom has moved 1.0 Å away from the defect's site. At a charge of +4, it has 1 O at 1.58 Å, where O had 1 Se at 1.73 Å and 2 Mg at 2.09 to 2.19 Å (of which 2 Mg are now 2.59 to 2.69 Å away and 1 Se is now 2.89 Å away), and lies 1.1 Å off the site, and one Se atom has moved 1.1 Å away from the defect's site.", "At a charge of +4, DD-RSH-CAM leaves a force of 2.7 eV/Å, net of any in the perfect cell, on an atom, so that state might gain up to some tenths of an eV by relaxing.", "In the study in r²SCAN, the last hole at a charge of +4 is bound hardly more deeply, if at all, than one that traps itself in the perfect crystal, which gains 0.47 eV with its self-interaction avoided. So it may belong or pass to the host, and that charge may not be stable. In our tests on nine oxides of Zn, Cd or main-group metals, DD-RSH-CAM's gap was always wider than the measured one, by 0.7 eV on average. So this gap may be too wide, and levels may lie nearer one edge or both than is given.", "The remaining notes are on the crystal's structure and ground state.", "The crystal lies 37 meV per atom above another structure of this formula, one built by analogy with a form of NiSeO₃, in space group C2/c."], "on_the_method": {"known_error": "This sort of defect wasn't checked systematically, but donors' levels deeper than 0.1 eV were 0.4 eV from measured ones on average, and anion vacancies' 0.2 eV."}}, "run_times": {"this_property": ["Our DFT code, r²SCAN DFPT permittivity and Born charges with their ground state (20 atoms, 54 k-points, further k-points of its own for the field's response): 9 s on 16 vCPUs (AMD EPYC).", "Our DFT code, RPA@r²SCAN dielectric matrix at one q-point with its ground state (20 atoms, 2 k-points, 949 empty bands, 150 eV screening cutoff): 21 s on 16 vCPUs (AMD EPYC).", "Our DFT code, DD-RSH-CAM single point (20 atoms, 24 k-points): 40 s on 16 vCPUs (AMD EPYC).", "Our DFT code, DD-RSH-CAM's screened stand-in single point with band energies (20 atoms, 24 k-points, bands at 2 k-points): 55 s on 16 vCPUs (AMD EPYC).", "Our DFT code, r²SCAN single point (20 atoms, 54 k-points): 10 s on 4 vCPUs (AMD EPYC).", "Our DFT code, HSE06 single point with band energies (20 atoms, 24 k-points, bands at 2 k-points): 53 s on 16 vCPUs (AMD EPYC).", "Our DFT code, r²SCAN single point with band energies (20 atoms, 96 k-points, bands at 4 k-points): 14 s on 4 vCPUs (AMD EPYC).", "Our DFT code, r²SCAN DFPT Γ-point phonons, permittivity and Born charges with their ground state (20 atoms, 54 k-points, further k-points of its own for the field's response): 34 s on 16 vCPUs (AMD EPYC).", "pydefect, finite-size charge corrections, 46 runs: 2 to 3 s each on 4 vCPUs, summing to 99 s.", "Its runs, timed or not, include those on the perfect crystal, and the semilocal search for the defect's structures."]}}